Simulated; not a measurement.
{"formula": "Tm3InS6", "space_group": "Pnnm", "property": "electric field gradients and quadrupole couplings", "method": {"name": "r²SCAN", "program": "our DFT code", "known_error": "In our tests on 74 crystals, 83 quadrupole couplings of various elements lay typically 10% from the measured ones, and within 25% four times in five, though small ones can be far off."}, "notes": ["The gradients are for atoms at rest. Vzz is the tensor's principal value of largest size. A coupling is the size of eQVzz/h, for the isotope's tabulated quadrupole moment Q (Stone, IAEA, INDC(NDS)-0833, 2021). A site's number counts its element's sites in the structure's order.", "Spin–orbit coupling is left out, which can move the gradients at and beside In. In our tests it moved some heavy elements' by next to nothing, and Bi's in Bi₂Se₃ by over half.", "Any hyperfine field from the 4f moments of Tm is left out.", "The remaining notes are on the crystal's structure and ground state.", "Tm is calculated as trivalent, with its 4f electrons held in the core, so their moment and levels are left out. Its PAW file is pslibrary's, regenerated with an added f projector that was set by agreement with VASP.", "Tm's empty 4f level may really lie below the conduction band, and narrow the gap.", "The gap in r²SCAN is typically 20 to 30% too narrow, by our tests."], "caution": "Some of these results are doubtful; see the notes after them.", "structure": {"cell": {"a": 13.333, "b": 16.329, "c": 3.788}, "sites": [["Tm", "4g", 0.2492, 0.1079, 0], ["Tm", "4g", 0.3101, 0.8541, 0], ["Tm", "4g", 0.4618, 0.2749, 0], ["In", "2a", 0, 0, 0], ["In", "2c", 0, 0.5, 0], ["S", "4g", 0.1115, 0.8806, 0], ["S", "4g", 0.1132, 0.2544, 0], ["S", "4g", 0.1821, 0.7126, 0], ["S", "4g", 0.1938, 0.479, 0], ["S", "4g", 0.4028, 0.5881, 0], ["S", "4g", 0.4806, 0.1058, 0]], "relaxed_in": "r²SCAN", "starting_structure": "a calculated one from the Materials Project"}, "values": {"sites": {"Tm1": {"Vzz_1e21_V_per_m2": null}, "Tm2": {"Vzz_1e21_V_per_m2": null}, "Tm3": {"Vzz_1e21_V_per_m2": null}, "In1": {"Vzz_1e21_V_per_m2": -17.7, "asymmetry": 0.01, "Vzz_axis": "towards a neighbouring S", "isotope": "115In", "quadrupole_coupling_size_MHz": 331, "highest_NQR_line_MHz": 55.1}, "In2": {"Vzz_1e21_V_per_m2": -1.23, "asymmetry": 0.88, "Vzz_axis": "along c", "isotope": "115In", "quadrupole_coupling_size_MHz": 22.9, "highest_NQR_line_MHz": 3.57}, "S1": {"Vzz_1e21_V_per_m2": 6.39, "asymmetry": 0.11, "isotope": "33S", "quadrupole_coupling_size_MHz": 10.7, "highest_NQR_line_MHz": 5.37}, "S2": {"Vzz_1e21_V_per_m2": -2.6, "asymmetry": 0.35, "isotope": "33S", "quadrupole_coupling_size_MHz": 4.37, "highest_NQR_line_MHz": 2.23}, "S3": {"Vzz_1e21_V_per_m2": -2.28, "asymmetry": 0.39, "isotope": "33S", "quadrupole_coupling_size_MHz": 3.82, "highest_NQR_line_MHz": 1.96}, "S4": {"Vzz_1e21_V_per_m2": 0.95, "asymmetry": 0.19, "isotope": "33S", "quadrupole_coupling_size_MHz": 1.59, "highest_NQR_line_MHz": 0.8}, "S5": {"Vzz_1e21_V_per_m2": -4.44, "asymmetry": 0.32, "isotope": "33S", "quadrupole_coupling_size_MHz": 7.45, "highest_NQR_line_MHz": 3.79}, "S6": {"Vzz_1e21_V_per_m2": -2.15, "asymmetry": 0.26, "isotope": "33S", "quadrupole_coupling_size_MHz": 3.61, "highest_NQR_line_MHz": 1.82}}}, "ground_state": {"method": "r²SCAN", "program": "our DFT code", "energy_above_hull_meV_per_atom": 33, "magnetic_order_without_4f_moments": "none"}, "notes_on_the_results": {"notes": ["In 10²¹ V/m², Vzz comes out as −10.1 (asymmetry 0.78) at Tm1, −9.36 (asymmetry 0.13) at Tm2 and +8.01 (asymmetry 0.76) at Tm3. That isn't given as a value, since the 4f electrons are frozen as a round shell, which leaves out their own gradient.", "By Löwdin's projections, In1's p orbital along the axis of Vzz holds 0.58 electrons, and the two across it 0.50 each on average; In2's p orbital along the axis of Vzz holds 0.54 electrons, and the two across it 0.54 each on average. These counts move charge from anions to cations, so they compare only between sites with like neighbours, and to about 0.03 electron. In our tests an imbalance of under 0.2 electron followed the gradient poorly.", "Where the asymmetry is near 1, Vzz's sign and axis say little.", "The remaining notes are on the crystal's structure and ground state.", "The crystal's relaxation began in space group P2_12_12 with 40 atoms in the primitive cell, and ended within 0.03 Å of the higher symmetry of space group Pnnm."]}, "run_times": {"this_property": ["Our DFT code, r²SCAN single point with electric field gradients (40 atoms, 60 k-points): 40 s on 16 vCPUs (AMD EPYC).", "Our DFT code, r²SCAN single point (40 atoms, 60 k-points): 57 s on 16 vCPUs (AMD EPYC).", "Together these used 26 vCPU-minutes."]}}